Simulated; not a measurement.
{"formula": "Eu8In3", "space_group": "P-1", "property": "Mössbauer parameters", "of": {"nucleus": "151Eu"}, "method": {"name": "r²SCAN", "program": "dft", "known_error": "In our tests its isomer shifts missed 26 measured ones by 1.3 mm/s on average, of a range of 14."}, "notes": ["The parameters are for atoms at rest. Velocities are for the γ ray of 21.54 keV. The coupling is eQVzz, for the ground level's tabulated quadrupole moment Q of +903 mb (Stone, IAEA, INDC(NDS)-0833, 2021). A site's number counts its element's sites in the structure's order.", "The isomer shift is against EuF₃, from the density at the nucleus by a straight line that is fitted to the measured shifts of 26 sites. It spreads the shifts of Eu(II) about half as widely again as they are measured. For Eu(III) it has held only in oxides and a fluoride. Beside Cl and Br, r²SCAN left that ion partly divalent, and its shift 4 mm/s too low. We haven't compared this nucleus's calculated couplings with measured ones.", "Spin–orbit coupling is left out, which can move the gradients at and beside Eu and In. In our tests it moved some heavy elements' by next to nothing, and Bi's in Bi₂Se₃ by over half.", "The gradients are those of the magnetic state, whose order, uneven filling of the orbitals or slight distortion can give a site a gradient or an asymmetry that the structure's symmetry forbids.", "In a metal, Eu that is really trivalent or of intermediate valence can come out too nearly divalent, with a shift that is several mm/s too low.", "The remaining notes are on the crystal's structure and ground state.", "r²SCAN puts Eu's filled 4f levels too high, which narrows the gap of a compound of divalent Eu or closes it, and its volume can be 5% too small.", "r²SCAN can choose the wrong magnetic order in a metal."], "caution": "The crystal's structure or ground state is in some doubt; see the notes after the results.", "structure": {"cell": {"a": 9.758, "b": 9.796, "c": 9.919, "alpha": 98.97, "beta": 100.77, "gamma": 119.85}, "sites": [["Eu", "2i", 0.0417, 0.708, 0.1517], ["Eu", "2i", 0.0277, 0.6994, 0.7964], ["Eu", "2i", 0.1681, 0.1211, 0.3885], ["Eu", "2i", 0.1998, 0.4978, 0.6136], ["Eu", "2i", 0.2677, 0.1579, 0.7976], ["Eu", "2i", 0.3839, 0.3953, 0.1458], ["Eu", "2i", 0.4242, 0.7688, 0.3932], ["Eu", "2i", 0.4673, 0.0618, 0.1717], ["In", "1a", 0, 0, 0], ["In", "1h", 0.5, 0.5, 0.5], ["In", "2i", 0.1783, 0.8403, 0.5327], ["In", "2i", 0.3243, 0.6576, 1.0012]], "relaxed_in": "r²SCAN", "starting_structure": "a calculated one from the Materials Project"}, "values": {"sites": {"Eu1": {"isomer_shift_mm_per_s": -6.7, "quadrupole_coupling_mm_per_s": 7.62, "Vzz_1e21_V_per_m2": 6.06, "asymmetry": 0.18, "Vzz_axis": "towards a neighbouring Eu"}, "Eu2": {"isomer_shift_mm_per_s": -6.5, "quadrupole_coupling_mm_per_s": -6.1, "Vzz_1e21_V_per_m2": -4.85, "asymmetry": 0.33, "Vzz_axis": "at 90° to its shortest bond (to In)"}, "Eu3": {"isomer_shift_mm_per_s": -6.7, "quadrupole_coupling_mm_per_s": -7.4, "Vzz_1e21_V_per_m2": -5.89, "asymmetry": 0.28, "Vzz_axis": "at 40° to its shortest bond (to In)"}, "Eu4": {"isomer_shift_mm_per_s": -6.9, "quadrupole_coupling_mm_per_s": -5.96, "Vzz_1e21_V_per_m2": -4.74, "asymmetry": 0.41, "Vzz_axis": "at 32° to its shortest bond (to In)"}, "Eu5": {"isomer_shift_mm_per_s": -6.5, "quadrupole_coupling_mm_per_s": -5.29, "Vzz_1e21_V_per_m2": -4.21, "asymmetry": 0.66, "Vzz_axis": "at 81° to its shortest bond (to In)"}, "Eu6": {"isomer_shift_mm_per_s": -6.7, "quadrupole_coupling_mm_per_s": 7.16, "Vzz_1e21_V_per_m2": 5.7, "asymmetry": 0.71, "Vzz_axis": "at 53° to its shortest bond (to In)"}, "Eu7": {"isomer_shift_mm_per_s": -6.9, "quadrupole_coupling_mm_per_s": -6.85, "Vzz_1e21_V_per_m2": -5.45, "asymmetry": 0.47, "Vzz_axis": "at 37° to its shortest bond (to In)"}, "Eu8": {"isomer_shift_mm_per_s": -7.3, "quadrupole_coupling_mm_per_s": 7.1, "Vzz_1e21_V_per_m2": 5.65, "asymmetry": 0.64, "Vzz_axis": "at 57° to its shortest bond (to In)"}}, "mean_isomer_shift_mm_per_s": -6.8}, "ground_state": {"method": "r²SCAN", "program": "dft", "energy_above_hull_meV_per_atom": 0, "magnetic_order": "ferromagnetic", "kind_of_order_is_decided_in_this_method": false}, "notes_on_the_results": {"notes": ["No hyperfine field is given, since in our tests at Eu and Gd its contact part was 3 to 8 times the whole measured field.", "The remaining notes are on the crystal's structure and ground state.", "The magnetic order is undecided, since the lowest states are too close to rank with confidence."]}, "run_times": {"this_property": ["r²SCAN single point with electric field gradients (22 atoms, 294 k-points, spin-polarised): 27 min on 32 vCPUs (AMD EPYC).", "r²SCAN single point with electric field gradients (22 atoms, 5×5×5 k-mesh, spin-polarised): 12 min on 16 vCPUs (AMD EPYC).", "Together these used 18 vCPU-hours."]}}